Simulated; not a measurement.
{"formula": "Hf2Ag", "space_group": "I4/mmm", "property": "orbital make-up of the electronic states", "method": {"name": "r²SCAN, with Löwdin's projections of the states", "program": "our DFT code", "known_error": "In our tests on 61 crystals, our DFT code and VASP agreed within 0.05 eV on a centre and 1 point on a share nine times in ten, but another choice of orbitals often changes a share by 10 to 60% of itself, and typically moves a centre by 0.1 eV, or by 0.3 for an early metal's d and 0.7 for a metal's p."}, "notes": ["Our DFT code projects the states on free atoms' orbitals, made orthogonal by Löwdin's method, and our own script averages over energy, so counts and shares are approximate.", "A shell's centre is the mean energy of the middle 80% of its filled states, over all its element's atoms, and its marks are the means around their 10% and 90% points. Its count includes its share of the bonds, so a formally empty shell has one too.", "Energies are from the Fermi level, and states are counted down to −12 eV, or −17 for Hf 5d. A shell may have gaps between its marks, so its centre is a mean and needn't be a level. Weight in a distant band can pull a mark far out, and the centre too.", "Densities of states are of both spins, and are converged to about 5%, except beside narrow peaks and in dips. Those at the Fermi level are averaged over about 0.1 eV, so beside a steep edge they take in its tail.", "These states are calculated without spin–orbit coupling, which would split Hf 5d."], "caution": "Some of these results are doubtful; see the notes after them.", "values": {"filled_shells": {"Hf 5d": {"electrons_per_atom": 3.1, "centre_eV": -1.76, "lower_mark_eV": -4.7, "upper_mark_eV": -0.6}, "Ag 4d": {"electrons_per_atom": 9.7, "centre_eV": -5.48, "lower_mark_eV": -6.0, "upper_mark_eV": -4.4}}, "states_at_the_fermi_level_per_eV_per_atom": 0.37, "mean_states_per_eV_per_atom_in_ranges_from_the_fermi_level": {"−1.5 to 0 eV": 0.83, "−0.3 to 0 eV": 0.42, "0 to 0.3 eV": 0.3, "0 to 1.5 eV": 0.71}, "shares_at_the_fermi_level_percent": {"Hf 5d": 57, "Ag 4d": 3, "the rest": 41}, "states_at_the_fermi_level_per_eV_per_atom_of_its_element": {"Hf 5d": 0.31, "Ag 4d": 0.029}}, "structure": {"cell": {"a": 3.206, "c": 11.943}, "sites": [["Hf", "4e", 0, 0, 0.3353], ["Ag", "2a", 0, 0, 0]], "relaxed_in": "r²SCAN", "starting_structure": "a calculated one from the Materials Project"}, "ground_state": {"method": "r²SCAN", "program": "our DFT code", "energy_above_hull_meV_per_atom": 0, "magnetic_order": "none"}, "notes_on_the_results": {"notes": ["Within 1.5 eV of the Fermi level the density of states, per eV and atom and averaged over about 0.1 eV, is highest (1.36) at −1.00 eV. It stays above half of that from −1.83 to −0.58 eV. Within 1.5 eV of the Fermi level it is lowest (0.29) at +0.15 eV.", "The rest of the states lies in shells that aren't named, such as most elements' outer s, or in no orbital, as between the atoms. At the Fermi level it is so large that the named shells are a poor description. Most metals' empty p shells aren't projected on, so their neighbours' counts and shares take in part of that weight."]}, "run_times": {"this_property": ["Our DFT code, r²SCAN single point with density of states (3 atoms, 11×11×11 k-mesh, 21×21×21 k-mesh for the density of states): 25 s on 4 vCPUs (AMD EPYC)."]}}